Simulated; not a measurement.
{"title": "Surface group's replacement, on hydroxylated rutile SnO₂(110), with 4.7 terminal OH and 4.7 bridging OH per nm²: MeOH replaces a surface OH with OMe, releasing H₂O", "sort": "surface group's replacement", "process": "Steps of this sort occur in a surface's treatment before or during atomic layer deposition. These molecules and this surface are one of many combinations that were calculated for comparison, and need not be a working process.", "equation": "OH* + MeOH → OMe* + H₂O", "notation": "A star marks what is bound to the surface.", "surface": "hydroxylated rutile SnO₂(110), with 4.7 terminal OH and 4.7 bridging OH per nm²", "molecules": ["MeOH, methanol", "H₂O, water"], "series": [{"series": "on several surfaces: MeOH replaces a surface OH with OMe, releasing H₂O", "what_changes": "the surface", "here": "hydroxylated rutile SnO₂(110), with 4.7 terminal OH and 4.7 bridging OH per nm²"}, {"series": "on hydroxylated rutile SnO₂(110), with 4.7 terminal OH and 4.7 bridging OH per nm²: HY replaces a surface OH with Y, releasing H₂O", "what_changes": "the molecule HY", "here": "MeOH"}], "method": {"slab": "The slab was cut from the bulk crystal, with 4 trilayers, of which the lowest 2 are held. Water was split on it, at places that were sought with the learned potential PET-MAD and ranked in r²SCAN+rVV10. Its back has the same ending, which is held too. The cell has r²SCAN+rVV10's own lattice constants. Binding on this face changes with the number of layers. On the bare slab, split water is bound about 0.1 eV (6%) more weakly than with five or six. For this record DFT relaxed all but the 90 held atoms of the slab's 180 (Sn₄₈H₂₄O₁₀₈), in a periodic cell of 11.71 by 11.71 Å at 70° (1.29 nm²) that is 30 Å high.", "dft": "Plane-wave PAW DFT in our DFT code, with a cutoff of 540 eV (around which the plane waves fade out), the Γ point alone, Gaussian smearing of 0.01 eV and a dipole correction. Each gas is one molecule in a box, at the same cutoff. Structures were converged on r²SCAN+rVV10's own forces, to 0.03 eV/Å unless a doubt says otherwise, by our optimiser, in which a learned potential only chooses the next point. Each energy is then a single point with a search for lower electronic states, magnetic ones included. The values in HSE06-D3(BJ), rev-vdW-DF2, RPBE and ωB97M-V are such single points on r²SCAN+rVV10's structures, and not those methods' own minima or saddles. RPBE has no dispersion term, so can put a state that dispersion binds, as it does a large adsorbed molecule, far too high.", "search": "Paths were searched with the potential PET-MAD (PET-MAD-S 1.6, learned from r²SCAN without spin), with D3(BJ) added. From 2 choices of reacting atoms it relaxed 292 poses with the bonds half made, tried to climb from 25 of them to saddles, and drove the bonds from 78 other starts, and found 1 path. The choices were of these sorts: in place of an OH bonded to one Sn, with the molecule's hydrogen going straight to the OH; in place of an OH bonded to one Sn, with the molecule's proton passed on by an OH bonded to two Sn. A second learned potential made 127 further searches for saddles and relaxed 200 poses of the adsorbed gas. One of the lowest paths was then tried in DFT. A path, or another reaction altogether, may exist.", "zero_point_terms": "They are harmonic, from the vibrations of 14 atoms at and around the reacting bonds, with all the others held. Each is for r²SCAN+rVV10's own states, and needn't suit a method whose value is between others.", "warnings": "The optimiser's points go through the program's interface for dynamics, which can warn of a trajectory's energy whenever the search jumps to an unrelated structure. A real change of electronic state at a given structure shows against its single point, and is then listed as a doubt."}, "known_errors": ["This sort of step hasn't been checked against measurements. Where 17 of our saddles' energies from the gas were set against experiments, mostly for small molecules on silicon and metals, r²SCAN+rVV10 was off by 0.38 eV on average (70% of their mean size), and too low in 16. On the same structures the error was 0.30 eV (55%) in rev-vdW-DF2, 0.28 eV (51%) in RPBE.", "In 97 random steps of this kind, searched with one potential, a second search with twice the tries found a path more than 0.1 eV lower, or one with no barrier, in 16, where barriers averaged 0.9 eV. Three slower ones hadn't ended, and neither search can find a mechanism that wasn't among its routes.", "On our structures, mostly of non-metals, VASP's single points repeated 133 of r²SCAN+rVV10's barriers to 0.008 eV on average (1% of their mean size), and 159 reaction energies to 0.012 eV (1%). A finer k-mesh moved such values by under 0.01 eV on average (under 1%), and by 0.17 eV at most.", "Energies are electronic ones, extrapolated to no smearing, with no zero-point, thermal or entropy terms and no spin–orbit coupling. They hold for this slab and coverage, and the slab's size wasn't varied for this case."], "reacting_bonds": {"where_the_product's_search_began": "in place of an OH bonded to one Sn, with the molecule's hydrogen going straight to the OH", "bonds_to_form": ["H186–O174", "Sn144–O182"], "bonds_to_break": ["O182–H186"], "bonds_free_to_break_or_stay": ["Sn144–O174"]}, "outcome": "No path for this step was found, so the barrier is unknown. One search ended thus: “Its hardest step came after the ligand was freed.” The product is the lowest that a separate search with the potential found, relaxed by DFT.", "values": [{"quantity": "barrier", "definition": "No path was found.", "eV": null}, {"quantity": "adsorption energy", "definition": "The energy of the adsorbed complex less that of the reactants apart. It's negative where the gas binds, before it reacts. Only places near the reacting sites were searched.", "eV": {"r²SCAN+rVV10": -0.67, "HSE06-D3(BJ)": -0.68, "rev-vdW-DF2": -0.65, "RPBE": -0.19, "ωB97M-V": -0.61}, "agreement": "The slab's 4 methods with dispersion agree on the sign, and span 0.07 eV, or 10% of r²SCAN+rVV10's value. RPBE, without dispersion, has the same sign as r²SCAN+rVV10.", "zero_point_term_to_add_eV": {"r²SCAN+rVV10": 0.08}}, {"quantity": "reaction energy", "definition": "The energy of the products apart less that of the reactants apart. It's negative where the step releases energy.", "eV": {"r²SCAN+rVV10": 0.02, "HSE06-D3(BJ)": 0.0, "rev-vdW-DF2": -0.01, "RPBE": 0.22, "ωB97M-V": 0.0}, "agreement": "The slab's 4 methods with dispersion lie on both sides of zero, and span 0.03 eV.", "zero_point_term_to_add_eV": {"r²SCAN+rVV10": -0.05}}], "states": {"about": "All of these are r²SCAN+rVV10's, unless a key names another method. An atom's number is its place in the cell, and a bonded neighbour is any atom within about 1.3 times the sum of the covalent radii, which at a saddle can be a mere contact. Energies count from the surface before the step, with any arriving gas far away. Stiff vibrations are the harmonic ones above 1300 cm⁻¹, of the atoms around the reacting bonds alone. A slab's gap and edges are those of the whole thin slab at its k-points, surface states and underside included, so they aren't the material's own. Where a molecule has no bound empty level, its LUMO is a state of its box. The dipole is the whole cell's, and is positive where its positive end is on top.", "in_order": [{"state": "the surface before the step", "is": "a minimum", "lengths_Å": {"Sn144–O174": 2.02}, "stiff_vibrations_per_cm": [3735], "bonded_neighbours_Å": {"Sn144": "O174 2.02, O126 2.06, O138 2.07, O135 2.08, O151 2.09, O154 2.09", "O174": "H175 0.97, Sn144 2.02"}, "bader_charges_e": {"Sn144": 2.6, "O174": -1.24}, "gap_eV": {"r²SCAN+rVV10": 2.29, "HSE06-D3(BJ)": 3.39}, "band_edges_from_the_vacuum_eV": {"r²SCAN+rVV10": {"highest_filled": -7.49, "lowest_empty": -5.2}, "HSE06-D3(BJ)": {"highest_filled": -8.39, "lowest_empty": -4.99}}, "dipole_e_Å": 0.0}, {"state": "the arriving gas", "is": "a molecule of CH₄O", "lengths_Å": {"O182–H186": 0.96}, "stiff_vibrations_per_cm": [1376, 1474, 1495, 1508, 2990, 3036, 3114, 3831], "bonded_neighbours_Å": {"O182": "H186 0.96, C181 1.42", "H186": "O182 0.96"}, "bader_charges_e": {"O182": -1.11, "H186": 0.56}, "homo_lumo_gap_eV": {"r²SCAN+rVV10": 6.43, "HSE06-D3(BJ)": 7.07}}, {"state": "the adsorbed complex", "is": "a minimum off the path, the lowest that was found with the gas whole, which may lie at another site", "energy_eV": -0.67, "lengths_Å": {"O182–H186": 0.98, "O182–H180": 1.64, "H186–O174": 1.72}, "bonded_neighbours_Å": {"O174": "H175 0.97, Sn144 2.04", "H180": "O171 1.00", "O182": "H186 0.98, C181 1.42", "H186": "O182 0.98"}, "bader_charges_e": {"O174": -1.25, "H180": 0.64, "O182": -1.18, "H186": 0.63, "sum over the atoms from the gas": 0.01}, "gap_eV": {"r²SCAN+rVV10": 1.59, "HSE06-D3(BJ)": 2.69}, "dipole_e_Å": -0.05}, {"state": "the surface after the step", "is": "a minimum", "lengths_Å": {"Sn144–O182": 2.03}, "stiff_vibrations_per_cm": [1474, 1488, 1508, 3000, 3065, 3091], "bonded_neighbours_Å": {"Sn144": "O182 2.03, O126 2.06, O135 2.07, O138 2.07, O151 2.09, O154 2.09", "O182": "C181 1.43, Sn144 2.03"}, "bader_charges_e": {"Sn144": 2.6, "O182": -1.21}, "gap_eV": {"r²SCAN+rVV10": 1.73, "HSE06-D3(BJ)": 2.79}, "band_edges_from_the_vacuum_eV": {"r²SCAN+rVV10": {"highest_filled": -6.87, "lowest_empty": -5.14}, "HSE06-D3(BJ)": {"highest_filled": -7.72, "lowest_empty": -4.93}}, "dipole_e_Å": 0.04}, {"state": "the leaving gas", "is": "a molecule of H₂O", "lengths_Å": {"H186–O174": 0.96}, "stiff_vibrations_per_cm": [1641, 3808, 3912], "bonded_neighbours_Å": {"O174": "H175 0.96, H186 0.96", "H186": "O174 0.96"}, "bader_charges_e": {"O174": -1.14, "H186": 0.57}, "homo_lumo_gap_eV": {"r²SCAN+rVV10": 7.22, "HSE06-D3(BJ)": 7.97}}]}, "structures": {"about": "Positions in Å of the reacting groups and the atoms that hold them, with the vacuum along +z. The slab is periodic in its plane, so two bonded atoms may be printed a cell apart. The minima and saddles are r²SCAN+rVV10's.", "the surface before the step": "O126 5.99 8.18 16.45; O135 3.84 8.45 18.27; O138 6.46 10.28 18.27; Sn144 5.90 8.31 18.51; O151 5.36 6.30 18.66; O154 7.98 8.13 18.66; O174 5.64 8.79 20.46; H175 5.11 8.11 20.90", "the surface after the step": "O126 5.98 8.18 16.46; O135 3.85 8.45 18.31; O138 6.46 10.29 18.23; Sn144 5.91 8.31 18.51; O151 5.35 6.30 18.69; O154 7.99 8.13 18.65; C181 5.84 7.91 21.52; O182 5.78 8.87 20.46; H183 6.78 7.35 21.47; H184 5.81 8.46 22.46; H185 5.00 7.22 21.48"}, "run_times": ["search for the step's paths with the learned potential PET-MAD and D3(BJ), 2 runs (186 atoms): 14,846 to 20,069 s each on 16 vCPUs (AMD EPYC, Intel Xeon).", "first guesses at the step's saddles with the learned potential PET-MAD and D3(BJ), 2 runs (186 atoms): 668 to 844 s each on 16 vCPUs (AMD EPYC, Intel Xeon).", "searches for saddles and their ends with a learned potential, and not DFT, 6 runs (186 atoms): 11 to 541 s each on one shared H100.", "turning groups about their bonds, with no energies, 2 runs: 3 s each on 4 vCPUs (Intel Xeon).", "relaxations with a learned potential, and not DFT, 3 runs (183 to 186 atoms): 28 to 32 s each on one shared H100.", "checks of the proposed structures with the learned potential PET-MAD and D3(BJ), 3 runs (186 atoms): 48 to 351 s each on 8 vCPUs (AMD EPYC, Intel Xeon).", "r²SCAN+rVV10 relaxation in our DFT code, with the learned potential PET-MAD choosing the steps, 13 runs (180 to 186 atoms): 49 to 458 s each on 16 vCPUs (AMD EPYC, Intel Xeon).", "r²SCAN+rVV10 single point in our DFT code, with a search for lower electronic states, 13 runs (180 to 186 atoms): 87 to 205 s each on 16 vCPUs (AMD EPYC, AMD EPYC 9755, Intel Xeon, Intel Xeon 6975P-C, Intel Xeon Platinum 8488C).", "r²SCAN+rVV10 relaxation of a molecule in our DFT code, with the learned potential PET-MAD choosing the steps, 2 runs (3 to 6 atoms): 16 to 18 s each on 8 vCPUs (AMD EPYC).", "r²SCAN+rVV10 single point of a molecule in our DFT code, with a search for lower electronic states, 2 runs (3 to 6 atoms): 18 to 21 s each on 8 vCPUs (AMD EPYC, Intel Xeon).", "r²SCAN+rVV10 search for saddles and their ends in our DFT code, with the learned potential PET-MAD choosing the steps, 2 runs (186 atoms): 846 to 5,125 s each on 16 vCPUs (AMD EPYC).", "search for the lowest product with the learned potential PET-MAD and D3(BJ) (186 atoms): 639 s on 16 vCPUs (AMD EPYC).", "rev-vdW-DF2 single point of a molecule in our DFT code, with a search for lower electronic states, 2 runs (3 to 6 atoms): 9 to 13 s each on 8 vCPUs (AMD EPYC).", "RPBE single point of a molecule in our DFT code, with a search for lower electronic states, 2 runs (3 to 6 atoms): 6 to 7 s each on 8 vCPUs (AMD EPYC).", "HSE06-D3(BJ) single point of a molecule in our DFT code, with a search for lower electronic states, 2 runs (3 to 6 atoms): 10 to 14 s each on 8 vCPUs (AMD EPYC).", "ωB97M-V single point of a molecule in our DFT code, with a search for lower electronic states, 2 runs (3 to 6 atoms): 53 to 165 s each on 8 vCPUs (Intel Xeon).", "rev-vdW-DF2 single point in our DFT code, with a search for lower electronic states, 4 runs (180 to 186 atoms): 62 to 155 s each on 16 vCPUs (AMD EPYC, AMD EPYC 9755, Intel Xeon Platinum 8488C).", "RPBE single point in our DFT code, with a search for lower electronic states, 4 runs (180 to 186 atoms): 75 to 193 s each on 16 vCPUs (Intel Xeon, Intel Xeon 6975P-C, Intel Xeon Platinum 8488C).", "HSE06-D3(BJ) single point in our DFT code, with a search for lower electronic states (180 atoms): 826 s on 16 vCPUs (Intel Xeon).", "ωB97M-V single point in our DFT code, with a search for lower electronic states, 4 runs (180 to 186 atoms): 33 to 47 s each on one H100.", "HSE06-D3(BJ) single point in our DFT code, with a search for lower electronic states, 3 runs (183 to 186 atoms): 18 to 25 s each on one H100.", "r²SCAN+rVV10 force constants by finite differences in our DFT code, 4 runs (180 to 186 atoms): 773 to 1,517 s each on 16 vCPUs (AMD EPYC, AMD EPYC 9755, Intel Xeon, Intel Xeon Platinum 8488C).", "r²SCAN+rVV10 force constants by finite differences in our DFT code, 2 runs (3 to 6 atoms): 54 to 66 s each on 8 vCPUs (AMD EPYC, Intel Xeon)."]}